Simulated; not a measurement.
{"formula": "Ca5Sn2As6", "space_group": "Pbam", "property": "orbital make-up of the electronic states", "method": {"name": "r²SCAN+rVV10, with Löwdin's projections of the states", "program": "our DFT code", "known_error": "In our tests on 61 crystals, our DFT code and VASP agreed within 0.05 eV on a centre and 1 point on a share nine times in ten, but another choice of orbitals often changes a share by 10 to 60% of itself, and typically moves a centre by 0.1 eV, or by 0.3 for an early metal's d and 0.7 for a metal's p."}, "notes": ["Our DFT code projects the states on free atoms' orbitals, made orthogonal by Löwdin's method, and our own script averages over energy, so counts and shares are approximate.", "A shell's centre is the mean energy of the middle 80% of its filled states, over all its element's atoms, and its marks are the means around their 10% and 90% points. Its count includes its share of the bonds, so a formally empty shell has one too.", "Energies are from the valence-band top, and states are counted down to −17 eV. A shell may have gaps between its marks, so its centre is a mean and needn't be a level. Weight in a distant band can pull a mark far out, and the centre too.", "The shares of the highest filled and the lowest empty state are means over any states that are degenerate with them. Those within 0.3 eV can differ, since a flatter band nearby can outweigh that state.", "The rest of the states lies in shells that aren't named, such as most elements' outer s, or in no orbital, as between the atoms. Most metals' empty p shells aren't projected on, so their neighbours' counts and shares take in part of that weight.", "The empty d shell of Ca is projected on for the shares, and not for the counts.", "The d shell of Ca is wide enough to take in part of the neighbours' states, so its weight in the filled states can be too high.", "These states are calculated without spin–orbit coupling, which would split Sn 5p.", "The remaining notes are on the crystal's structure and ground state.", "A crystal with this formula and space group has been made, but this one began from another, predicted structure, and needn't have the same arrangement of atoms."], "caution": "The crystal's structure or ground state is in some doubt; see the notes after the results.", "values": {"filled_shells": {"Sn 5s": {"electrons_per_atom": 1.3, "centre_eV": -8.33, "lower_mark_eV": -12.0, "upper_mark_eV": -5.5}, "Sn 5p": {"electrons_per_atom": 2.4, "centre_eV": null, "lower_mark_eV": null, "upper_mark_eV": -2.1}, "As 4s": {"electrons_per_atom": 1.7, "centre_eV": -10.29, "lower_mark_eV": -11.8, "upper_mark_eV": -5.9}, "As 4p": {"electrons_per_atom": 4.4, "centre_eV": -2.17, "lower_mark_eV": -4.6, "upper_mark_eV": -0.7}}, "shares_within_0.3_eV_of_the_valence_band_top_percent": {"As 4p": 79, "Ca 3d": 13, "Sn 5p": 2, "As 4s": 2, "Sn 5s": 1, "the rest": 3}, "shares_within_0.3_eV_of_the_conduction_band_bottom_percent": {"As 4p": 32, "Sn 5s": 23, "Ca 3d": 19, "Sn 5p": 9, "As 4s": 9, "the rest": 8}, "shares_of_the_highest_filled_state_percent": {"As 4p": 89, "Ca 3d": 9, "the rest": 2}, "shares_of_the_lowest_empty_state_percent": {"As 4p": 27, "Sn 5s": 25, "Ca 3d": 18, "As 4s": 13, "Sn 5p": 9, "the rest": 9}}, "structure": {"cell": {"a": 11.37, "b": 14.124, "c": 4.129}, "sites": [["Ca", "2a", 0, 0, 0], ["Ca", "4g", 0.0722, 0.2482, 0], ["Ca", "4g", 0.1596, 0.5134, 0], ["Sn", "4h", 0.1776, 0.7252, 0.5], ["As", "4g", 0.1826, 0.8416, 0], ["As", "4h", 0.0006, 0.6109, 0.5], ["As", "4h", 0.1522, 0.0979, 0.5]], "relaxed_in": "r²SCAN+rVV10", "starting_structure": "a calculated one from the Alexandria database"}, "ground_state": {"method": "r²SCAN+rVV10", "program": "our DFT code", "energy_above_hull_meV_per_atom": 11, "magnetic_order": "none"}, "notes_on_the_results": {"notes": ["Part of Sn 5p lies far down, among the s bands, which pull its lower mark down to −10.7 eV, and can pull its centre too, which comes out at −4.66 eV, so neither is given as a value.", "The remaining notes are on the crystal's structure and ground state.", "The crystal lies 11 meV per atom above another structure of this formula, one from the Materials Project in space group Pbam too but with its atoms arranged differently.", "The ground state's band edges weren't searched for again with spin–orbit coupling, so its gap with that may be too wide.", "In r²SCAN+rVV10, a gap as narrow as this crystal's is often half the real one, or less."]}, "run_times": {"this_property": ["Our DFT code, r²SCAN+rVV10 single point with density of states, 2 runs (26 atoms, 63 k-points, 280-point k-mesh for the density of states): 2.6 to 3.3 min each on 16 vCPUs (Intel Xeon).", "Of these, the runs added for the analysis of the shells (methods run: r²SCAN+rVV10) used 42 vCPU-minutes.", "Of these, the runs added for the analysis of the band edges (methods run: r²SCAN+rVV10) used 52 vCPU-minutes.", "A calculation may also rest on runs that weren't added for it."]}}